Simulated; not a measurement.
{"formula": "BaSr2GaO4F", "space_group": "I4/mcm", "property": "vacancy", "of": {"defect": "O vacancy", "charge": 0}, "method": {"name": "r²SCAN supercell, relaxed in a fixed cell", "program": "dft", "known_error": "In 25 pure metals the vacancy's energy was 0.3 eV from the measured one on average and up to 1.1 eV off, and O's in twelve oxides 0.8 eV and up to 1.9; no alloy or metallic compound was checked, and of magnetic compounds only two oxides, whose O vacancies were 0.3 and 0.9 eV too high."}, "notes": ["It is in a supercell of 90 atoms that repeats every 11.4 Å.", "In the compound the chemical potential of O is at most its element's, and wherever it is lower, the vacancy costs less by as much.", "Only the neutral defect was calculated, though in a crystal with a gap a charged one may cost less.", "The remaining notes are on the crystal's structure and ground state.", "The gap in r²SCAN is typically 20 to 30% too narrow, by our tests."], "structure": {"cell": {"a": 6.904, "c": 11.427}, "sites": [["Ba", "4a", 0, 0, 0.25], ["Sr", "8h", 0.1676, 0.6676, 0], ["Ga", "4b", 0, 0.5, 0.25], ["O", "16l", 0.1432, 0.6432, 0.3577], ["F", "4c", 0, 0, 0]], "relaxed_in": "r²SCAN", "starting_structure": "a calculated one from the Materials Cloud three-dimensional crystals database, as copied in the data set Massive Atomic Diversity"}, "values": {"formation_energy_with_its_atom_put_in_its_element_eV": 5.18, "the_same_with_no_atom_moved_eV": 5.63, "element_as": "O₂ molecules", "change_of_net_moment_muB": 0.0}, "ground_state": {"method": "r²SCAN", "program": "dft", "energy_above_hull_meV_per_atom": 0, "magnetic_order": "none"}, "notes_on_the_results": {"notes": ["Relaxing moves the nearest atom, Ga, by 0.25 Å inwards.", "The crystal's gap in r²SCAN is 4.78 eV, and the vacancy leaves 2.0 electrons in it, about 1.8 eV above the valence band.", "A learned potential (PET-OMat) gave DFT its first guess, and found no other low minimum by pushing the atoms around this vacancy."]}, "run_times": {"this_property": ["The learned potential PET-OMat, relaxations of a supercell with a vacancy (89 atoms, 1 defect position): 53 s on 16 vCPUs (AMD EPYC).", "r²SCAN relaxation in a fixed cell, 2 runs (4 k-points): 34 s (90 atoms, 4 steps) and 36 s (89 atoms, 5 steps) on 16 vCPUs (AMD EPYC).", "r²SCAN single point, 4 runs (89 atoms): from 22 s (4 k-points) to 2.3 min (3×3×3 k-mesh) on 16 vCPUs (AMD EPYC), summing to 3.8 min.", "r²SCAN single point, 2 runs (18 atoms): 7 s (20 k-points) and 13 s (135 k-points) on 4 vCPUs (AMD EPYC).", "Together these used 95 vCPU-minutes.", "Its runs, timed or not, include those on the perfect crystal, but not any shared ones behind its element's energy."]}}